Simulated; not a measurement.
{"formula": "Sc2CoGeSi", "space_group": "C2/m", "property": "magnetic moments under pressure", "method": {"name": "r²SCAN, from cells of slightly less and more volume with the shape and atoms relaxed, at 0 K", "program": "dft", "known_error": "In our tests of r²SCAN on three strongly magnetic metals, the net moment's fall with pressure was within 12% of the measured one in two of them, but three times too small in YFe₂, and in 29 crystals whose d ln m/d ln V was 1 or more, another meta-GGA found no magnetic order in half, and typically differed by a factor of two in the rest."}, "notes": ["The remaining notes are on the crystal's structure and ground state.", "r²SCAN puts the magnetic metals Cr, Fe and Co too low in energy beside many of their compounds, so one that has been made can seem unstable, most of all where that element is among its competing phases.", "r²SCAN can give a metal moments that are too large, or that the real one lacks, and can choose the wrong order."], "caution": "The crystal's structure or ground state is in some doubt; see the notes after the results.", "structure": {"cell": {"a": 9.858, "b": 3.974, "c": 9.547, "beta": 118.65}, "sites": [["Sc", "4i", 0.0026, 0, 0.3333], ["Sc", "4i", 0.1829, 0, 0.1089], ["Co", "4i", 0.2703, 0, 0.622], ["Ge", "4i", 0.4813, 0, 0.1271], ["Si", "4i", 0.3541, 0, 0.4315]], "relaxed_in": "r²SCAN", "starting_structure": "a calculated one, made by putting other elements into a structure from the Materials Project or the Crystallography Open Database and relaxing it with the learned potential PET-OMat"}, "values": {"log_moment_slope_with_log_volume": 4.32, "hydrostatic_bulk_modulus_GPa": 116}, "ground_state": {"method": "r²SCAN", "program": "dft", "energy_above_hull_meV_per_atom": 3, "magnetic_order": "antiferromagnetic", "kind_of_order_is_decided_in_this_method": false}, "notes_on_the_results": {"notes": ["With 2% less and more volume (steps of 0.02 in ln V), and the shape and atoms relaxed, in the same magnetic order, the pressure changes by +2.41 and −2.22 GPa, which is a bulk modulus of 116 GPa. Each 1% of volume changes a by 0.31%, b by 0.33% and c by 0.37%, and the angles too.", "The integral of the spin density's size, which is 0.24 μB per atom, changes by −9.15% when squeezed and by +8.13% when stretched, so d ln m/d ln V is 4.32.", "The remaining notes are on the crystal's structure and ground state.", "The magnetic order is undecided, since the lowest states are too close to rank with confidence."]}, "run_times": {"this_property": ["r²SCAN relaxation in a fixed cell, 7 runs (20 atoms, 270 k-points, spin-polarised): from 80 s (2 steps) to 3.8 min (5 steps) on 16 vCPUs (AMD EPYC), summing to 17 min."]}}